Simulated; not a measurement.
{"material": "amorphous Co₇₅B₂₀Ta₅", "nominal_atomic_percent": {"B": 20.0, "Co": 75.0, "Ta": 5.0}, "how_its_cells_were_made": "The learned potential PET-OMat-S 1.0 cooled 4 melts of about 100 atoms (starting temperature 2400 to 2600 K) at 66 to 73 K/ps, with its pressure corrected to DFT's, to 45% of their starting temperature, and then to 300 K in a few ps. VASP, in r²SCAN at one k-point, with collinear spin from a ferromagnetic start, then relaxed each glass's atoms and volume at 0 K. So fast a quench leaves more disorder than a real glass has, and the composition may really crystallise or unmix.", "cell": "Number 1 of 4. One cell's values scatter about the glass's.", "atoms_in_the_cell": {"B": 20, "Co": 75, "Ta": 5}, "structure": {"method": "A learned potential's quench, relaxed in r²SCAN by VASP.", "cubic_cell_side_angstrom": 10.018, "positions_angstrom": {"B": [[8.21, 1.26, 0.11], [1.02, 4.43, 3.03], [6.65, 1.92, 0.71], [2.1, 7.22, 3.86], [0.95, 6.04, 0.09], [5.23, 9.86, 5.04], [0.89, 7.89, 1.01], [3.44, 3.02, 9.12], [4.31, 8.36, 1.27], [5.93, 9.22, 8.39], [5.73, 2.89, 4.03], [5.12, 6.87, 5.8], [4.01, 5.57, 5.59], [2.55, 4.37, 2.07], [9.78, 2.01, 4.91], [7.75, 7.76, 1.48], [8.63, 8.15, 7.51], [0.49, 0.9, 8.34], [4.43, 5.81, 9.67], [2.93, 0.54, 3.05]], "Co": [[2.46, 1.24, 8.79], [2.45, 0.23, 6.6], [4.1, 1.36, 4.68], [4.2, 3.67, 5.17], [0.26, 6.94, 6.64], [9.92, 4.34, 7.08], [2.54, 2.79, 3.45], [8.55, 1.77, 6.45], [2.58, 6.92, 5.86], [0.67, 4.15, 1.06], [1.25, 9.46, 9.7], [3.23, 2.5, 6.87], [8.21, 6.11, 7.43], [3.09, 9.13, 4.64], [8.07, 6.71, 3.33], [6.22, 5.49, 8.71], [1.58, 6.23, 2.05], [1.65, 5.88, 8.18], [8.58, 7.85, 5.29], [7.73, 9.04, 3.08], [6.57, 0.92, 3.94], [6.78, 3.28, 2.31], [0.12, 2.39, 2.86], [7.09, 3.46, 9.54], [8.71, 3.16, 0.99], [10.01, 8.12, 2.96], [3.23, 0.1, 0.95], [4.16, 7.13, 3.93], [2.05, 8.28, 7.67], [4.46, 8.71, 6.48], [9.11, 4.98, 9.29], [8.92, 4.61, 2.87], [1.42, 3.43, 8.72], [1.5, 1.02, 4.57], [2.1, 4.54, 6.26], [4.73, 1.5, 9.63], [7.97, 2.99, 4.44], [8.81, 9.89, 8.78], [6.12, 2.28, 5.97], [2.54, 8.41, 2.34], [2.66, 5.19, 4.02], [5.38, 3.13, 7.96], [5.84, 5.06, 6.48], [9.18, 0.22, 4.38], [3.73, 4.65, 7.95], [6.2, 8.15, 4.66], [4.9, 3.91, 0.32], [2.62, 2.55, 0.94], [0.37, 1.56, 0.44], [0.4, 3.83, 4.81], [0.99, 0.21, 2.27], [2.72, 7.4, 9.98], [9.29, 6.52, 1.14], [8.24, 1.16, 2.19], [3.88, 9.27, 8.88], [6.88, 1.23, 8.47], [5.36, 7.54, 9.77], [7.69, 7.59, 9.39], [8.41, 5.23, 5.3], [9.98, 9.6, 6.77], [4.76, 9.44, 2.99], [4.48, 4.12, 2.72], [9.13, 9.15, 0.94], [7.63, 3.79, 7.27], [9.17, 2.49, 8.6], [4.79, 0.81, 7.29], [5.93, 7.5, 2.31], [4.08, 6.88, 7.85], [4.06, 6.2, 1.69], [6.43, 7.53, 7.25], [0.89, 2.09, 6.74], [0.4, 6.19, 4.36], [0.03, 7.58, 8.99], [2.7, 4.91, 0.12], [0.94, 8.59, 4.99]], "Ta": [[6.11, 5.35, 4.06], [6.42, 9.65, 0.7], [4.78, 1.77, 2.14], [6.85, 5.53, 1.11], [7.21, 9.76, 6.4]]}}, "density": {"method": "The volume that VASP's r²SCAN gave after the learned potential's quench.", "known_error": "Against 31 measured amorphous metals it was 3% high on average, and its root-mean-square error in a change was 9%.", "g_per_cm3": 9.15}}